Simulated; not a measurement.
{"formula": "Li2CaRuF8", "space_group": "Cmmm", "property": "Mössbauer parameters", "of": {"nucleus": "99Ru"}, "method": {"name": "r²SCAN", "program": "dft", "known_error": "In our tests its isomer shifts missed 11 measured ones by 0.06 mm/s on average, of a range of 1.9."}, "notes": ["The parameters are for atoms at rest. Velocities are for the γ ray of 89.4 keV. The coupling is eQVzz, for the excited level's tabulated quadrupole moment Q of +231 mb (Stone, IAEA, INDC(NDS)-0833, 2021).", "The hyperfine field rests on the calculated magnetic order, leaves out its orbital and dipolar parts, which can be as large, and isn't given as a value. In our tests on two oxides, with parallel spins, it was 0.9 and 2.9 times the measured one.", "The isomer shift is against Ru metal, from the density at the nucleus by a straight line that is fitted to the measured shifts of 11 sites. Four of those are complex ions, which we calculated in salts of our own choice. We haven't compared this nucleus's calculated couplings with measured ones.", "The gradients are those of the magnetic state, whose order, uneven filling of the orbitals or slight distortion can give a site a gradient or an asymmetry that the structure's symmetry forbids.", "The gradient at Ru depends on how its open d shell is filled, which spin–orbit coupling, left out here, can change. In our tests on four salts of Fe with nearly degenerate d orbitals, the splittings were mostly 1.6 to 3 times too large.", "The remaining notes are on the crystal's structure and ground state.", "r²SCAN can choose the wrong magnetic order, or give one to a crystal that really has none."], "caution": "The crystal's structure or ground state is in some doubt; see the notes after the results.", "structure": {"cell": {"a": 6.351, "b": 6.893, "c": 6.761}, "sites": [["Li", "4k", 0, 0, 0.2076], ["Ca", "2b", 0.5, 0, 0], ["Ru", "2c", 0.5, 0, 0.5], ["F", "4i", 0, 0.1844, 0], ["F", "4j", 0, 0.2293, 0.5], ["F", "8o", 0.2947, 0, 0.283]], "relaxed_in": "r²SCAN", "starting_structure": "a calculated one from the Alexandria database"}, "values": {"sites": {"Ru": {"isomer_shift_mm_per_s": -0.34, "quadrupole_coupling_mm_per_s": 1.06, "Vzz_1e21_V_per_m2": 13.7, "asymmetry": 0.15, "Vzz_axis": "along b (towards a neighbouring F)", "contact_hyperfine_field_T": null}}}, "ground_state": {"method": "r²SCAN", "program": "dft", "energy_above_hull_meV_per_atom": 68, "magnetic_order": "antiferromagnetic"}, "notes_on_the_results": {"notes": ["At Ru the calculation gives a contact hyperfine field of size 41.8 T.", "By Löwdin's projections, Ru's d orbitals hold 5.86 electrons, and dxy + dx²−y² − (dxz + dyz)/2 − dz² is +0.66, with z along the axis of Vzz. These counts move charge from anions to cations, so they compare only between sites with like neighbours, and to about 0.03 electron. A positive imbalance makes Vzz more positive, but uneven p orbitals, which aren't counted, often outweigh it.", "The remaining notes are on the crystal's structure and ground state.", "Without a U, the gap in r²SCAN of a compound with moments on an open d shell can be several times too narrow.", "The ground state leaves out spin–orbit coupling, which is strong on Ru, and can change or remove the moments, and with them the order and any gap."]}, "run_times": {"this_property": ["r²SCAN single point with electric field gradients (24 atoms, 128 k-points, spin-polarised): 7 s on 16 vCPUs (AMD EPYC).", "r²SCAN single point (24 atoms, 128 k-points, spin-polarised): 10 s on 16 vCPUs (AMD EPYC).", "Together these used 4.5 vCPU-minutes."]}}